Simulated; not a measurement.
{"formula": "Ca2MnO4", "space_group": "I4_1/acd", "property": "band gap", "method": {"name": "HSE06, without phonons or spin–orbit coupling", "program": "dft", "known_error": "In our tests on 44 magnetic insulators of 3d metals, HSE06 missed the measured gap, mostly an edge of absorption, by 0.7 eV on average, and was usually too wide."}, "notes": ["Excitations within a partly filled d shell can absorb light far below this gap.", "Coordinates of k are in the reciprocal axes of the conventional cell.", "The remaining notes are on the crystal's structure and ground state.", "r²SCAN+U can choose the wrong magnetic order, or give one to a crystal that really has none."], "structure": {"origin_choice": 2, "cell": {"a": 5.169, "c": 24.134}, "sites": [["Ca", "16d", 0, 0.25, 0.0507], ["Mn", "8a", 0, 0.25, 0.375], ["O", "16d", 0, 0.25, 0.2945], ["O", "16f", 0.2053, 0.4553, 0.125]], "relaxed_in": "r²SCAN+U (U = 1.7 eV on Mn)", "starting_structure": "a calculated one from the Materials Project"}, "values": {"band_gap_eV": 2.72, "gap_type": "direct", "valence_top_at": "zone-boundary point k = (0, 0, 1)", "conduction_bottom_at": "zone-boundary point k = (0, 0, 1)", "least_direct_gap_eV": 2.72, "sizes_of_the_largest_moments_within_atomic_spheres_μB": {"Mn": 2.53}}, "measured": ["Measured: ordered moment 2.6 μB (for Mn, 1.5 K, neutron powder diffraction)."], "ground_state": {"method": "r²SCAN+U", "program": "dft", "energy_above_hull_meV_per_atom": 0, "band_gap_eV": 1.62, "magnetic_order": "antiferromagnetic"}, "notes_on_the_results": {"notes": ["The conduction bands are as low at Γ, to within 0.01 eV."]}, "run_times": {"this_property": ["HSE06 single point with band energies (28 atoms, 25 k-points, bands at 4 k-points, spin-polarised): 62 s on 16 vCPUs (AMD EPYC)."]}}